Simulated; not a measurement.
{"formula": "CsYHgSe3", "space_group": "Cmcm", "property": "the gap and the moments in a hybrid functional", "method": {"name": "a hybrid functional, starting from the crystal as relaxed in r²SCAN+rVV10", "program": "dft", "settings": {"hybrid": "r2SCAN0"}, "run_in": "r²SCAN0", "as_run": ["The DFT code calculated the crystal as relaxed in r²SCAN+rVV10, with no atom moved, in r²SCAN0, which has 25% exact exchange at every range, with the rest of exchange and correlation from r²SCAN."], "in_general": "Bands and any moments are made self-consistent in the hybrid from the ground state's magnetic order, with atoms held and without spin–orbit coupling. The less a crystal screens, the more exact exchange it needs. In our tests against 125 nonmagnetic solids' measured gaps, HSE06 was mostly nearer where PBE0 gave under 5 eV, which averaged 0.5 too wide. PBE0 was nearer above. Beyond 6.5 eV both fell short. The DFT code gives the levels and the moments, and our own scripts find the band edges among them."}, "notes": ["The DFT code calculated the crystal as relaxed in r²SCAN+rVV10, with no atom moved, in r²SCAN0, which has 25% exact exchange at every range, with the rest of exchange and correlation from r²SCAN."], "structure": {"cell": {"a": 4.237, "b": 15.836, "c": 11.044}, "sites": [["Cs", "4c", 0, 0.2563, 0.25], ["Y", "4a", 0, 0, 0], ["Hg", "4c", 0, 0.549, 0.25], ["Se", "4c", 0, 0.9401, 0.25], ["Se", "8f", 0, 0.3777, 0.5401]], "relaxed_in": "r²SCAN+rVV10", "starting_structure": "a measured one from the Crystallography Open Database"}, "values": {"band_gap_by_r²SCAN0_in_eV": 3.25}, "notes_on_the_results": {"notes": ["Band gap (r²SCAN0): 3.25 eV, direct, at Γ. r²SCAN+rVV10's own gap is 1.84 eV, and direct."]}, "run_times": {"this_calculation": ["r²SCAN0 single point with band energies (12 atoms, 24 k-points, bands at 2 k-points): 26 s on 16 vCPUs (AMD EPYC)."]}}